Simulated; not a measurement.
{"formula": "RhPd15Cu4", "space_group": "P4/mmm", "property": "electric field gradients and quadrupole couplings", "method": {"name": "r²SCAN", "program": "dft", "known_error": "In our tests on 74 crystals, none a known magnet or with a U, 83 quadrupole couplings lay typically 10% from the measured ones, but small ones can be far off, and in four salts with nearly degenerate d orbitals Fe's Mössbauer splittings were mostly 1.6 to 3 times too large."}, "notes": ["The gradients are those of the magnetic state, whose order, uneven filling of the orbitals or slight distortion can give a site a gradient or an asymmetry that the structure's symmetry forbids. An NQR line leaves out the hyperfine field of that order, which would split it.", "The remaining notes are on the crystal's structure and ground state.", "r²SCAN can give a metal moments that are too large, or that the real one lacks, and can choose the wrong order."], "caution": "Some of these results are doubtful; see the notes after them.", "values": {"sites": null}, "structure": {"cell": {"a": 3.855, "c": 19.204}, "sites": [["Rh", "1a", 0, 0, 0], ["Pd", "1c", 0.5, 0.5, 0], ["Pd", "2e", 0, 0.5, 0.5], ["Pd", "2h", 0.5, 0.5, 0.2021], ["Pd", "2h", 0.5, 0.5, 0.4009], ["Pd", "4i", 0, 0.5, 0.1024], ["Pd", "4i", 0, 0.5, 0.3016], ["Cu", "2g", 0, 0, 0.2025], ["Cu", "2g", 0, 0, 0.4007]], "relaxed_in": "r²SCAN", "starting_structure": "a calculated one from the Alexandria database"}, "ground_state": {"method": "r²SCAN", "program": "dft", "energy_above_hull_meV_per_atom": 17, "magnetic_order": "ferromagnetic", "kind_of_order_is_decided_in_this_method": false}, "notes_on_the_results": {"notes": ["The gradients are for atoms at rest. Vzz is the tensor's principal value of largest size, in 10²¹ V/m², and η its asymmetry. C_Q is the size of eQVzz/h, for ⁶³Cu, which has spin 3/2 and Q = −220 mb (Stone, IAEA, INDC(NDS)-0833, 2021). A site's number counts its element's sites in the structure's order. None is given as a value, since a gradient at Cu didn't settle.", "At Cu1, Vzz = +0.29 along c and η = 0, so ⁶³Cu has C_Q = 1.54 MHz and its NQR line at 0.772 MHz. A coarser mesh of k-points changes it by 12%.", "The gradient at Cu2 didn't settle, since its Vzz of about −0.02 changes by 0.07 on a coarser mesh of k-points.", "By Löwdin's projections, Cu1's d orbitals hold 9.77 electrons, and dxy + dx²−y² − (dxz + dyz)/2 − dz² is 0.00, with z along the axis of Vzz. These counts move charge from anions to cations, so they compare only between sites with like neighbours, and to about 0.03 electron. A positive imbalance makes Vzz more positive, but uneven p orbitals, which aren't counted, often outweigh it.", "Vzz at other sites: Rh −1.62, Pd1 −3.12, Pd2 +1.30, Pd3 +0.93, Pd4 +1.56, Pd5 −0.73, Pd6 +1.18.", "At another element's site that isn't called unsure, a coarser mesh of k-points may change the gradient by up to a quarter, or by 0.04 × 10²¹ V/m² where it is small.", "The remaining notes are on the crystal's structure and ground state.", "The magnetic order is undecided, since the lowest states are too close to rank with confidence.", "The ground state leaves out spin–orbit coupling, which is strong on Rh, and can change or remove the moments, and with them the order and any gap."]}, "run_times": {"this_property": ["r²SCAN single point with electric field gradients, 2 runs (20 atoms, spin-polarised): 1.7 min (324 k-points) and 4.0 min (676 k-points) on 16 vCPUs (Intel Xeon).", "r²SCAN single point (20 atoms, 784 k-points, spin-polarised): 2.9 min on 16 vCPUs (Intel Xeon).", "Together these used 2.3 vCPU-hours."]}}